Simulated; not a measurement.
{"material": "SrTiO₃/LaAl₀.₇₅Sc₀.₂₅O₃ on LaAl₀.₇₅Sc₀.₂₅O₃(001)", "family": "junctions of perovskite oxides", "design": {"substrate": "LaAl0.75Sc0.25O3", "face": "001", "first": "SrTiO3", "second": "LaAl0.75Sc0.25O3"}, "junction": "SrTiO₃/LaAl₀.₇₅Sc₀.₂₅O₃ on LaAl₀.₇₅Sc₀.₂₅O₃(001)", "structure": "perovskite", "substrate": "LaAl₀.₇₅Sc₀.₂₅O₃", "face": "(001)", "method": {"program": "dft", "version": "0.2.0 for most permittivities and relaxations of superlattices", "settings": "PAW at 520 eV. Each layer is relaxed in r²SCAN as a strained bulk crystal. Its band edges are those of a dielectric-dependent hybrid, which is PBE0 with its share of exact exchange set once to the inverse of the layer's electronic permittivity in r²SCAN. r²SCAN adds the shifts from a finer k-mesh and from spin–orbit coupling. The potentials at the atoms of an r²SCAN superlattice line up the two layers, whose middles are held while the interfaces relax, and the barriers are the mean of its two interfaces'."}, "check_against_measurements": {"summary": "The barrier for holes was compared with five measured junctions (Schafranek et al., 2011; Treske et al., 2015; Baniecki et al., 2017; Kim et al., 2019; Hoffmann et al., 2026), which are too few for a verdict. Two of the five are photoemission values that their authors think 0.3 and 0.4 eV too small, and two more junctions were left out since laboratories disagree. Its mean error was 0.58 eV in a value, more than the measured values' mean size of 0.34 eV, and 0.43 eV in a change between two junctions, which beats predicting no change (0.73 eV) only through one of the five. Two barriers calculated as 1.1 eV were measured as 0.16 and 0.30 eV, and one calculated as −0.54 eV as 0.15 eV. HSE06, which hadn't been chosen beforehand, did better on the same five, with 0.37 eV in a value and 0.16 eV in a change. The barrier for electrons did worse than predicting no change, with a mean error of 1.2 eV on six junctions, whose values were derived from valence offsets and gaps, or from tunnelling fits that their authors call underestimates (Kim et al., 2017 and 2019; Cho et al., 2021). Alloys and the gaps are unchecked.", "properties": {"barrier for holes": {"bar": "missed, with too few cases, an error in a change of 0.43 eV, against a bar of 0.35 and 0.73 for predicting no change, and an error in a value of 0.58 eV, against a bar of 0.17", "least_change_taken_as_resolved": "0.75 eV"}}, "failed": {"barrier for electrons": "an error in a change of 0.83 eV, against a bar of 0.13 and 0.27 for predicting no change"}}, "warnings": "An alloy is one small ordered cell, the interfaces are undoped, and the atoms don't vibrate. Whether a layer could be grown, or would relax its strain, separate or take another structure, is untested. Each bulk layer keeps a centre of inversion, so a ferroelectric is calculated unpolarised. The superlattice's free planes can polarise. In five junctions with a titanate, barring their moves in the plane changed the r²SCAN line-up by up to 0.05 eV. Relaxed in the DFT code's r²SCAN, eleven alloys' lattice constants lay from 0.1% below to 0.8% above the interpolated ones, so an alloy's strains can be out by that much. Two B cations in equal amounts are in rock-salt order, whose gap may be far from a random alloy's. The layers share an AO plane at one interface and a BO₂ plane at the other, and the barriers are the mean of the two. Those planes leave no charge even where the cations' valences differ, so any electron gas is left out.", "definitions": "The barrier for electrons is the second layer's conduction edge less the first's, and that for holes is the first's valence edge less the second's. Of the four methods, the last is the result, and the only one that the check against measurements speaks of. The substrate only sets the lattice in the plane. Strain is positive under tension, against a lattice that in an alloy is interpolated linearly between calculated ones.", "barriers_from_the_first_layer_into_the_second_eV": {"r²SCAN": {"electrons": 2.161, "holes": -0.078}, "HSE06": {"electrons": 1.976, "holes": -0.022}, "dielectric-dependent hybrid": {"electrons": 2.15, "holes": 0.238}, "that hybrid with spin–orbit coupling": {"electrons": 2.164, "holes": 0.225}}, "calculated_alignment": "straddling (type I)", "layers": [{"material": "SrTiO₃", "is_an_ordered_model_of_an_alloy": false, "strains_along_the_cell_vectors_in_the_plane_percent": [-1.25, -1.25], "principal_strains_in_the_plane_percent": [-1.25, -1.25], "strain_along_the_growth_percent": 1.04, "mean_bonds_A": {"Ti–O": 1.95}, "mean_B_O_B_angles_degrees": {"in the plane": 168.5, "across the plane": 180.0}, "electronic_permittivity_r2scan": 5.64, "share_of_exact_exchange": 0.177, "orbitals_of_the_edges_r2scan": {"valence": {"O 2p": 0.997}, "conduction": {"O 2p": 0.013, "Ti 3d": 0.987}}, "gap_eV": {"r²SCAN": 2.405, "HSE06": 3.488, "dielectric-dependent hybrid": 3.561, "that hybrid with spin–orbit coupling": 3.545}, "structure_before_relaxing_A": {"symbols": ["O", "O", "O", "O", "O", "O", "O", "O", "O", "O", "O", "O", "Ti", "Ti", "Ti", "Ti", "Sr", "Sr", "Sr", "Sr"], "cell": [[5.455, 0.0, 0.0], [0.0, 5.455, 0.0], [0.0, 0.0, 7.871139]], "positions": [[1.227375, 1.500125, -0.196781], [3.954875, 1.227375, 0.196781], [1.500125, 4.227625, -0.196781], [4.227625, 3.954875, 0.196781], [0.272746, 0.0, 1.967785], [2.454754, 2.7275, 1.967785], [1.500125, 1.227375, 4.132351], [4.227625, 1.500125, 3.738788], [1.227375, 3.954875, 4.132351], [3.954875, 4.227625, 3.738788], [-0.272746, 0.0, 5.903354], [3.000246, 2.7275, 5.903354], [0.0, 0.0, 0.0], [2.7275, 2.7275, 0.0], [0.0, 0.0, 3.93557], [2.7275, 2.7275, 3.93557], [2.7275, 0.0, 1.967785], [0.0, 2.7275, 1.967785], [2.7275, 0.0, 5.903354], [0.0, 2.7275, 5.903354]]}, "structure_after_relaxing_A": {"symbols": ["O", "O", "O", "O", "O", "O", "O", "O", "O", "O", "O", "O", "Ti", "Ti", "Ti", "Ti", "Sr", "Sr", "Sr", "Sr"], "cell": [[5.455, 0.0, 0.0], [0.0, 5.455, 0.0], [0.0, 2e-05, 7.893399]], "positions": [[1.226113, 1.501406, 7.893423], [3.953613, 1.226114, -2.4e-05], [1.501387, 4.228906, 7.893423], [4.228887, 3.953614, -2.4e-05], [1.4e-05, 5e-06, 1.97335], [2.727486, 2.727505, 1.97335], [1.501387, 1.226124, 3.946675], [4.228887, 1.501396, 3.946724], [1.226113, 3.953624, 3.946675], [3.953613, 4.228896, 3.946724], [5.454986, 1.5e-05, 5.920049], [2.727514, 2.727515, 5.920049], [0.0, 0.0, 0.0], [2.7275, 2.7275, -0.0], [-0.0, 1e-05, 3.9467], [2.7275, 2.72751, 3.9467], [2.727493, 5e-06, 1.97335], [7e-06, 2.727505, 1.97335], [2.727507, 1.5e-05, 5.920049], [-7e-06, 2.727515, 5.920049]]}}, {"material": "LaAl₀.₇₅Sc₀.₂₅O₃", "is_an_ordered_model_of_an_alloy": true, "strains_along_the_cell_vectors_in_the_plane_percent": [0.0, 0.0], "principal_strains_in_the_plane_percent": [0.0, 0.0], "strain_along_the_growth_percent": 0.28, "mean_bonds_A": {"Al–O": 1.918, "Sc–O": 2.054}, "mean_B_O_B_angles_degrees": {"in the plane": 162.6, "across the plane": 165.8}, "electronic_permittivity_r2scan": 4.49, "share_of_exact_exchange": 0.223, "orbitals_of_the_edges_r2scan": {"valence": {"O 2p": 0.975, "La 5p": 0.013, "La 4f": 0.007}, "conduction": {"O 2s": 0.048, "O 2p": 0.045, "Sc 3d": 0.005, "La 5d": 0.798, "La 4f": 0.103}}, "gap_eV": {"r²SCAN": 4.489, "HSE06": 5.442, "dielectric-dependent hybrid": 5.95, "that hybrid with spin–orbit coupling": 5.934}, "structure_before_relaxing_A": {"symbols": ["O", "O", "O", "O", "O", "O", "O", "O", "O", "O", "O", "O", "Al", "Al", "Al", "Sc", "La", "La", "La", "La"], "cell": [[5.455, 0.0, 0.0], [0.0, 5.455, 0.0], [0.0, 0.0, 7.715]], "positions": [[1.227375, 1.500125, -0.192863], [3.954875, 1.227375, 0.192863], [1.500125, 4.227625, -0.192863], [4.227625, 3.954875, 0.192863], [0.272766, 0.0, 1.92875], [2.454734, 2.7275, 1.92875], [1.227375, 1.500125, 4.050363], [3.954875, 1.227375, 3.664637], [1.500125, 4.227625, 4.050363], [4.227625, 3.954875, 3.664637], [-0.272766, 0.0, 5.78625], [3.000266, 2.7275, 5.78625], [0.0, 0.0, 0.0], [2.7275, 2.7275, 0.0], [0.0, 0.0, 3.8575], [2.7275, 2.7275, 3.8575], [2.7275, 0.0, 1.92875], [0.0, 2.7275, 1.92875], [2.7275, 0.0, 5.78625], [0.0, 2.7275, 5.78625]]}, "structure_after_relaxing_A": {"symbols": ["O", "O", "O", "O", "O", "O", "O", "O", "O", "O", "O", "O", "Al", "Al", "Al", "Sc", "La", "La", "La", "La"], "cell": [[5.455, 0.0, 0.0], [0.0, 5.455, 0.0], [-0.006504, 0.053636, 7.736385]], "positions": [[1.435989, 1.328156, 7.519598], [4.182987, 1.446233, 0.086456], [1.265509, 4.062403, 7.64993], [4.012507, 4.18048, 0.216788], [0.221781, 0.119049, 1.905004], [2.511559, 2.645887, 1.833082], [1.045246, 1.580172, 4.073898], [3.896741, 1.071463, 3.769701], [1.551755, 4.437173, 3.966685], [4.403251, 3.928464, 3.662487], [5.226715, -0.065413, 5.831381], [2.936937, 2.862749, 5.903304], [-0.0, -0.0, -0.0], [2.7275, 2.7275, 0.0], [-0.003252, 0.026818, 3.868193], [2.724248, 2.754318, 3.868193], [2.721684, 0.005462, 1.889755], [0.008209, 2.706698, 1.873602], [2.726812, 0.048174, 5.846631], [-0.014712, 2.801938, 5.862783]]}}], "superlattice": {"thicknesses_A": {"LaAl₀.₇₅Sc₀.₂₅O₃": 21.3, "SrTiO₃": 25.7}, "atoms_held": [1, 3, 6, 8, 11, 14, 17, 20, 23, 26, 29, 31, 34, 36, 39, 42, 45, 48, 51, 53, 56, 59, 63, 66, 70, 73, 76, 79, 82, 85, 89, 92, 95, 98, 102, 105, 108, 111, 115, 118], "structure_before_relaxing_A": {"symbols": ["O", "O", "O", "O", "O", "O", "O", "O", "O", "O", "O", "O", "O", "O", "O", "O", "O", "O", "O", "O", "O", "O", "O", "O", "O", "O", "O", "O", "O", "O", "O", "O", "O", "Al", "Al", "Al", "Al", "Al", "Al", "Al", "Al", "Sc", "Sc", "Sc", "La", "La", "La", "La", "La", "La", "La", "La", "La", "La", "La", "O", "O", "O", "O", "O", "O", "O", "O", "O", "O", "O", "O", "O", "O", "O", "O", "O", "O", "O", "O", "O", "O", "O", "O", "O", "O", "O", "O", "O", "O", "O", "O", "O", "O", "O", "O", "O", "O", "O", "Ti", "Ti", "Ti", "Ti", "Ti", "Ti", "Ti", "Ti", "Ti", "Ti", "Ti", "Ti", "Ti", "Sr", "Sr", "Sr", "Sr", "Sr", "Sr", "Sr", "Sr", "Sr", "Sr", "Sr", "Sr", "Sr"], "cell": [[5.455, 0.0, 0.0], [0.0, 5.455, 0.0], [-0.017886, 0.147564, 46.928606]], "positions": [[1.424607, 1.422084, 46.711818], [1.435989, 1.328156, 7.519598], [1.429485, 1.381792, 15.255983], [4.176483, 1.499869, 7.822841], [4.169979, 1.553505, 15.559226], [1.254127, 4.156331, 46.84215], [1.265509, 4.062403, 7.64993], [1.259005, 4.116039, 15.386315], [4.006003, 4.234116, 7.953173], [3.999499, 4.287752, 15.689558], [0.221781, 0.119049, 1.905004], [0.215277, 0.172685, 9.641389], [0.208773, 0.226321, 17.377774], [2.511559, 2.645887, 1.833082], [2.505055, 2.699523, 9.569467], [2.498551, 2.753159, 17.305852], [1.045246, 1.580172, 4.073898], [1.038742, 1.633808, 11.810283], [1.032238, 1.687444, 19.546668], [3.896741, 1.071463, 3.769701], [3.890237, 1.125099, 11.506086], [3.883733, 1.178735, 19.242471], [1.551755, 4.437173, 3.966685], [1.545251, 4.490809, 11.70307], [1.538747, 4.544445, 19.439455], [4.403251, 3.928464, 3.662487], [4.396747, 3.9821, 11.398872], [4.390243, 4.035736, 19.135257], [5.226715, 5.389587, 5.831381], [5.220211, 5.443223, 13.567766], [2.936937, 2.862749, 5.903304], [2.930433, 2.916385, 13.639689], [2.923929, 2.970021, 21.376074], [-0.0, 0.0, -0.0], [5.448496, 0.053636, 7.736385], [5.441992, 0.107272, 15.47277], [2.720996, 2.781136, 7.736385], [2.714492, 2.834772, 15.47277], [5.451748, 0.026818, 3.868193], [5.445244, 0.080454, 11.604578], [5.43874, 0.13409, 19.340963], [2.724248, 2.754318, 3.868193], [2.717744, 2.807954, 11.604578], [2.71124, 2.86159, 19.340963], [2.721684, 5.460462, 1.889755], [2.71518, 0.059098, 9.62614], [2.708676, 0.112734, 17.362525], [0.008209, 2.706698, 1.873602], [0.001705, 2.760334, 9.609987], [-0.004799, 2.81397, 17.346372], [2.726812, 0.048174, 5.846631], [2.720308, 0.10181, 13.583016], [5.440288, 2.801938, 5.862783], [5.433784, 2.855574, 13.599168], [5.42728, 2.90921, 21.335553], [1.208227, 1.64889, 23.248432], [1.208227, 1.64891, 31.141831], [1.208227, 1.64893, 39.03523], [3.935727, 1.373618, 23.248384], [3.935727, 1.373638, 31.141783], [3.935727, 1.373658, 39.035182], [3.935727, 1.373678, 46.928581], [1.483501, 4.37639, 23.248432], [1.483501, 4.37641, 31.141831], [1.483501, 4.37643, 39.03523], [4.211001, 4.101118, 23.248384], [4.211001, 4.101138, 31.141783], [4.211001, 4.101158, 39.035182], [4.211001, 4.101178, 46.928581], [5.437128, 0.147509, 25.221758], [5.437128, 0.147529, 33.115157], [5.437128, 0.147549, 41.008556], [2.7096, 2.875009, 25.221758], [2.7096, 2.875029, 33.115157], [2.7096, 2.875049, 41.008556], [1.483501, 1.373628, 27.195083], [1.483501, 1.373648, 35.088482], [1.483501, 1.373668, 42.981881], [4.211001, 1.6489, 27.195132], [4.211001, 1.64892, 35.088531], [4.211001, 1.64894, 42.98193], [1.208227, 4.101128, 27.195083], [1.208227, 4.101148, 35.088482], [1.208227, 4.101168, 42.981881], [3.935727, 4.3764, 27.195132], [3.935727, 4.37642, 35.088531], [3.935727, 4.37644, 42.98193], [5.4371, 0.147499, 21.275058], [5.4371, 0.147519, 29.168457], [5.4371, 0.147539, 37.061856], [5.4371, 0.147559, 44.955255], [2.709628, 2.875019, 29.168457], [2.709628, 2.875039, 37.061856], [2.709628, 2.875059, 44.955255], [5.437114, 0.147504, 23.248408], [5.437114, 0.147524, 31.141807], [5.437114, 0.147544, 39.035206], [2.709614, 2.875004, 23.248408], [2.709614, 2.875024, 31.141807], [2.709614, 2.875044, 39.035206], [2.7275, 2.7275, -0.0], [5.437114, 0.147514, 27.195108], [5.437114, 0.147534, 35.088507], [5.437114, 0.147554, 42.981906], [2.709614, 2.875014, 27.195108], [2.709614, 2.875034, 35.088507], [2.709614, 2.875054, 42.981906], [2.709607, 0.147509, 25.221758], [2.709607, 0.147529, 33.115157], [2.709607, 0.147549, 41.008556], [5.437121, 2.875009, 25.221758], [5.437121, 2.875029, 33.115157], [5.437121, 2.875049, 41.008556], [2.709621, 0.147499, 21.275058], [2.709621, 0.147519, 29.168457], [2.709621, 0.147539, 37.061856], [2.709621, 0.147559, 44.955255], [5.437107, 2.875019, 29.168457], [5.437107, 2.875039, 37.061856], [5.437107, 2.875059, 44.955255]]}, "structure_after_relaxing_A": {"symbols": ["O", "O", "O", "O", "O", "O", "O", "O", "O", "O", "O", "O", "O", "O", "O", "O", "O", "O", "O", "O", "O", "O", "O", "O", "O", "O", "O", "O", "O", "O", "O", "O", "O", "Al", "Al", "Al", "Al", "Al", "Al", "Al", "Al", "Sc", "Sc", "Sc", "La", "La", "La", "La", "La", "La", "La", "La", "La", "La", "La", "O", "O", "O", "O", "O", "O", "O", "O", "O", "O", "O", "O", "O", "O", "O", "O", "O", "O", "O", "O", "O", "O", "O", "O", "O", "O", "O", "O", "O", "O", "O", "O", "O", "O", "O", "O", "O", "O", "O", "Ti", "Ti", "Ti", "Ti", "Ti", "Ti", "Ti", "Ti", "Ti", "Ti", "Ti", "Ti", "Ti", "Sr", "Sr", "Sr", "Sr", "Sr", "Sr", "Sr", "Sr", "Sr", "Sr", "Sr", "Sr", "Sr"], "cell": [[5.455, 0.0, 0.0], [0.0, 5.455, 0.0], [-0.017886, 0.147564, 46.928606]], "positions": [[1.402955, 1.428253, 46.786841], [1.435989, 1.328156, 7.519598], [1.425118, 1.38795, 15.242934], [4.176483, 1.499869, 7.822841], [4.165159, 1.553654, 15.55505], [1.272665, 4.191624, 46.880931], [1.265509, 4.062403, 7.64993], [1.261132, 4.121351, 15.370366], [4.006003, 4.234116, 7.953173], [3.999221, 4.289513, 15.68767], [0.196149, 0.10819, 1.904436], [0.215277, 0.172685, 9.641389], [0.218854, 0.226175, 17.350692], [2.538443, 2.665914, 1.858336], [2.505055, 2.699523, 9.569467], [2.486872, 2.755294, 17.289597], [1.035812, 1.584756, 4.060448], [1.038742, 1.633808, 11.810283], [1.04563, 1.671835, 19.523426], [3.882781, 1.05573, 3.770438], [3.890237, 1.125099, 11.506086], [3.940166, 1.247365, 19.176904], [1.559808, 4.441282, 3.959767], [1.545251, 4.490809, 11.70307], [1.453544, 4.477167, 19.401863], [4.414035, 3.910952, 3.669951], [4.396747, 3.9821, 11.398872], [4.338525, 4.088192, 19.123825], [5.230605, 5.389615, 5.829242], [5.220211, 5.443223, 13.567766], [2.93384, 2.861259, 5.90815], [2.930433, 2.916385, 13.639689], [2.930209, 2.907888, 21.376873], [0.011897, -0.004348, -0.031683], [5.448496, 0.053636, 7.736385], [5.443317, 0.111031, 15.462327], [2.720996, 2.781136, 7.736385], [2.710324, 2.83719, 15.465626], [5.448345, 0.021297, 3.863216], [5.445244, 0.080454, 11.604578], [5.437166, 0.152085, 19.275742], [2.727424, 2.750271, 3.887163], [2.717744, 2.807954, 11.604578], [2.699409, 2.871937, 19.313855], [2.721133, 5.444772, 1.873158], [2.71518, 0.059098, 9.62614], [2.71064, 0.12064, 17.35914], [0.009842, 2.698081, 1.862176], [0.001705, 2.760334, 9.609987], [-0.011344, 2.826582, 17.340404], [2.726758, 0.04567, 5.849172], [2.720308, 0.10181, 13.583016], [5.442395, 2.799983, 5.865095], [5.433784, 2.855574, 13.599168], [5.423826, 2.97827, 21.230588], [1.167688, 1.679124, 23.10614], [1.208227, 1.64891, 31.141831], [1.206997, 1.655981, 39.01334], [3.913248, 1.348555, 23.351009], [3.935727, 1.373638, 31.141783], [3.932734, 1.377788, 39.044863], [4.155001, 1.552398, 47.004123], [1.479252, 4.370958, 23.187628], [1.483501, 4.37641, 31.141831], [1.487676, 4.375874, 39.026155], [4.240486, 4.06684, 23.398809], [4.211001, 4.101138, 31.141783], [4.205194, 4.101182, 39.057629], [4.042607, 4.309504, 47.090157], [5.535058, 0.18027, 25.242694], [5.437128, 0.147529, 33.115157], [5.482644, 0.162972, 41.000689], [2.610869, 2.847701, 25.243813], [2.7096, 2.875029, 33.115157], [2.664006, 2.852832, 41.009591], [1.475528, 1.382839, 27.262998], [1.483501, 1.373648, 35.088482], [1.453595, 1.406907, 43.056499], [4.193366, 1.630439, 27.182547], [4.211001, 1.64892, 35.088531], [4.18292, 1.622255, 42.951065], [1.222662, 4.110307, 27.240299], [1.208227, 4.101148, 35.088482], [1.239192, 4.128154, 43.015811], [3.954172, 4.354201, 27.153963], [3.935727, 4.37642, 35.088531], [3.96082, 4.350152, 42.906227], [5.260877, 0.053796, 21.317198], [5.41139, 0.142032, 29.175506], [5.4371, 0.147539, 37.061856], [5.336386, 0.10752, 44.966891], [2.735245, 2.884973, 29.175851], [2.709628, 2.875039, 37.061856], [2.819188, 2.92291, 44.936526], [5.393615, 0.190333, 23.232665], [5.437114, 0.147524, 31.141807], [5.441224, 0.14645, 39.064786], [2.710711, 2.924558, 23.294393], [2.709614, 2.875024, 31.141807], [2.704018, 2.870116, 39.010889], [2.710835, 2.711073, -0.107376], [5.44382, 0.147149, 27.195628], [5.437114, 0.147534, 35.088507], [5.427473, 0.125185, 43.049883], [2.701351, 2.869476, 27.221923], [2.709614, 2.875034, 35.088507], [2.717389, 2.85845, 42.927556], [2.702335, 0.148392, 25.263739], [2.709607, 0.147529, 33.115157], [2.706729, 0.143872, 41.006277], [5.438947, 2.874605, 25.268584], [5.437121, 2.875029, 33.115157], [5.436262, 2.871962, 41.008614], [2.66342, 0.226593, 21.252912], [2.715363, 0.13858, 29.180519], [2.709621, 0.147539, 37.061856], [2.709295, 0.120579, 44.938716], [5.43488, 2.86846, 29.180755], [5.437107, 2.875039, 37.061856], [5.449783, 2.845569, 44.940762]]}}, "run_times": ["r²SCAN relaxation of a strained layer in the DFT code, 4 runs (20 atoms): 28 to 76 s each on 16 vCPUs (AMD EPYC).", "r²SCAN bands and permittivity of a strained layer in the DFT code, 2 runs (20 atoms): 40 to 66 s each on 16 vCPUs (AMD EPYC).", "r²SCAN, HSE06, dielectric-dependent hybrid and spin–orbit levels of a strained layer in the DFT code, 2 runs (20 atoms): 95 to 96 s each on 16 vCPUs (AMD EPYC, Intel Xeon).", "r²SCAN relaxation of the superlattice (120 atoms): 439 s on 16 vCPUs (Intel Xeon)."]}